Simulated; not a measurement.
{"formula": "ZrTiSi4", "space_group": "Amm2", "property": "electric field gradients and quadrupole couplings", "method": {"name": "r²SCAN", "program": "dft", "known_error": "In our tests on 74 crystals, 83 quadrupole couplings of various elements lay typically 10% from the measured ones, and within 25% four times in five, though small ones can be far off."}, "notes": ["The gradients are for atoms at rest. Vzz is the tensor's principal value of largest size. A coupling is the size of eQVzz/h, for the isotope's tabulated quadrupole moment Q (Stone, IAEA, INDC(NDS)-0833, 2021). A site's number counts its element's sites in the structure's order."], "caution": "Some of these results are doubtful; see the notes after them.", "values": {"sites": {"Zr": {"Vzz_1e21_V_per_m2": 1.21, "asymmetry": 0.62, "isotope": "91Zr", "quadrupole_coupling_size_MHz": 5.16, "highest_NQR_line_MHz": 1.45}, "Ti": {"Vzz_1e21_V_per_m2": -0.93, "asymmetry": 0.45, "Vzz_axis": "along c", "isotope": "49Ti", "quadrupole_coupling_size_MHz": 5.54, "highest_NQR_line_MHz": 1.16}, "Si1": {"Vzz_1e21_V_per_m2": -3.17, "asymmetry": 0.08}, "Si2": {"Vzz_1e21_V_per_m2": 4.33, "asymmetry": 0.3}, "Si3": {"Vzz_1e21_V_per_m2": 3.07, "asymmetry": 0.47}, "Si4": {"Vzz_1e21_V_per_m2": -3.35, "asymmetry": 0.04}}}, "structure": {"cell": {"a": 3.612, "b": 3.604, "c": 14.27}, "sites": [["Zr", "2a", 0, 0, 0], ["Ti", "2b", 0.5, 0, 0.21], ["Si", "2a", 0, 0, 0.3495], ["Si", "2a", 0, 0, 0.6705], ["Si", "2b", 0.5, 0, 0.5615], ["Si", "2b", 0.5, 0, 0.8494]], "relaxed_in": "r²SCAN", "starting_structure": "a calculated one from the Open Quantum Materials Database"}, "ground_state": {"method": "r²SCAN", "program": "dft", "energy_above_hull_meV_per_atom": 11, "magnetic_order": "none"}, "notes_on_the_results": {"notes": ["At Zr, Si1, Si2, Si3 and Si4, a coarser mesh of k-points may change the gradient by up to a quarter, or by 0.04 × 10²¹ V/m² where it is small."]}, "run_times": {"this_property": ["r²SCAN single point with electric field gradients (6 atoms, 4,320 k-points): 16 s on 16 vCPUs (AMD EPYC).", "r²SCAN single point with electric field gradients (6 atoms, 1,944 k-points): 32 s on 4 vCPUs (AMD EPYC).", "Together these used 6.4 vCPU-minutes."]}}